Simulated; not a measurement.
{"formula": "SnAs", "space_group": "Fm-3m", "property": "Raman spectrum", "method": {"name": "harmonic modes at Γ, from force constants by perturbation theory in r²SCAN", "program": "The DFT code, with our own scripts for the modes and their symmetries", "known_error": "In our tests on 8 metals, half of 23 measured Raman lines were met within 2.1%, but three were 13 to 15% off."}, "notes": ["The k-points can move a metal's low modes far: in our tests a denser mesh raised one by half in one metal, and made a large imaginary one real in another.", "The values leave out spin–orbit coupling.", "The remaining notes are on the crystal's structure and ground state.", "A real form can lie above another if it is made at high pressure or temperature. DFT can also misrank two forms, as r²SCAN puts rutile above anatase, and hcp Co above bcc."], "structure": {"cell": {"a": 5.75}, "sites": [["Sn", "4a", 0, 0, 0], ["As", "4b", 0.5, 0.5, 0.5]], "relaxed_in": "r²SCAN", "starting_structure": "a calculated one from the Materials Project"}, "values": {"lines_allowed_by_symmetry": 0, "strongest_line_cm-1": null, "strongest_line_percent_of_area": null, "strongest_line_efficiency_1e-9_per_cm_per_sr": 0, "total_efficiency_1e-9_per_cm_per_sr": 0, "lines": [], "optical_modes_by_where_symmetry_allows_them": {"infrared": "T1u"}}, "ground_state": {"method": "r²SCAN", "program": "dft", "energy_above_hull_meV_per_atom": 29, "magnetic_order": "none"}, "notes_on_the_results": {"notes": ["There is no first-order Raman line. Weaker scattering by pairs of phonons isn't calculated.", "A separate calculation of its harmonic spectrum, by frozen waves, found no imaginary mode at its own wavevectors.", "The remaining notes are on the crystal's structure and ground state.", "The crystal lies 29 meV per atom above another structure of this formula, one built by analogy with a form of GeAs, in space group C2/m."]}, "run_times": {"this_property": ["r²SCAN DFPT Γ-point phonons with their ground state (2 atoms, 16×16×16 k-mesh): 33 s on 16 vCPUs (AMD EPYC)."]}}